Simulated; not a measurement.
{"formula": "Sr3In2P4", "space_group": "Pnnm", "property": "effective masses", "method": {"name": "r²SCAN+rVV10 without spin–orbit coupling or phonons, as the bare bands' conductivity masses, averaged over each edge's carriers at 300 K", "program": "The DFT code and BoltzTraP2 26.3.1", "known_error": "In our tests against HSE06 with spin–orbit coupling, r²SCAN's mean masses were 8% off for the electrons of 12 semiconductors and 13% off for the holes of nine, which were mostly too light."}, "notes": ["A carrier's mass is the harmonic mean over directions.", "The distance to the next band is the least at one k-point, among the states within 0.1 eV of the edge."], "caution": "The crystal's structure or ground state is in some doubt; see the notes after the results.", "values": {"electron_mass_mₑ": 0.22, "electron_masses_by_direction_mₑ": {"along c": 0.15, "along a": 0.23, "along b": 0.36}, "electron_density_of_states_mass_mₑ": 0.2, "effective_density_of_conduction_states_at_300_K_per_cm3": 2.3e+18, "conduction_bottom_at": "Γ", "distance_to_the_next_conduction_band_eV": 0.06, "hole_mass_mₑ": 0.48, "hole_masses_by_direction_mₑ": {"along c": 0.25, "along b": 0.62, "along a": 1.9}, "hole_density_of_states_mass_mₑ": 0.71, "effective_density_of_valence_states_at_300_K_per_cm3": 1.5e+19, "valence_top_at": "Γ", "distance_to_the_next_valence_band_eV": 0.01}, "structure": {"cell": {"a": 6.849, "b": 16.289, "c": 4.297}, "sites": [["Sr", "2a", 0, 0, 0], ["Sr", "4g", 0.2883, 0.1985, 0], ["In", "4g", 0.1341, 0.4146, 0], ["P", "4g", 0.2388, 0.5676, 0], ["P", "4g", 0.2453, 0.8339, 0]], "relaxed_in": "r²SCAN+rVV10", "starting_structure": "a calculated one from the Materials Project"}, "ground_state": {"method": "r²SCAN+rVV10", "program": "dft", "energy_above_hull_meV_per_atom": 0, "magnetic_order": "none"}, "notes_on_the_results": {"notes": ["The remaining notes are on the crystal's structure and ground state.", "Learned potentials relaxed some other structures of this formula and put them higher, and DFT didn't calculate them, so one may still be lower.", "At its size, the gap in r²SCAN+rVV10 is typically 20 to 40% too narrow, by our tests, and can be under half the real one."]}, "run_times": {"this_property": ["r²SCAN+rVV10 single point with band energies, 6 runs (18 atoms, 48 k-points): from 11 s (bands at 32 k-points) to 27 s (bands at 320 k-points) on 16 vCPUs (AMD EPYC), summing to 2.0 min.", "BoltzTraP2, band interpolation and Boltzmann transport (18 atoms, 6 bands, 514 irreducible k-points): 7 s on 4 vCPUs (Intel Xeon).", "Together these used 33 vCPU-minutes."]}}